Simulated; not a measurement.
{"formula": "Au4Al3", "space_group": "I4/mmm", "property": "electron–phonon coupling and superconductivity", "method": {"name": "Harmonic phonons and their coupling to the electrons by linear response in r²SCAN, without spin–orbit coupling, and then the isotropic Eliashberg equations, with an assumed μ* of 0.13, the conventional value (arXiv:cond-mat/9604124), which we take at the phonons' root mean square energy", "program": "dft", "known_error": "In our tests on 39 superconductors it gave 0.3 to 5.5 times the measured transition temperature, and typically 1.3 times, on 20 its λ was typically 1.5 times the value inferred from experiment, and a few metals that hardly superconduct, or don't, got transitions of up to 12 K."}, "notes": ["The mesh of phonons stands for a supercell 16 Å wide. The electrons' smearing of 0.4 eV, with which the phonons were calculated, can hide a weak charge-density wave. For the sums over the Fermi surface, the phonons and their coupling were interpolated onto a much denser mesh.", "Spin–orbit coupling is left out, which may matter with Au.", "A transition temperature of zero means that none was found down to 0.1 K."], "caution": "Some of these results are doubtful; see the notes after them.", "structure": {"cell": {"a": 3.476, "c": 19.121}, "sites": [["Au", "4e", 0, 0, 0.1572], ["Au", "4e", 0, 0, 0.4289], ["Al", "2a", 0, 0, 0], ["Al", "4e", 0, 0, 0.2924]], "relaxed_in": "r²SCAN", "starting_structure": "a calculated one from the Alexandria database"}, "values": {"electron_phonon_coupling_lambda": 0.32, "lambda_by_the_element_that_moves": {"Au": 0.25, "Al": 0.07}, "three_lowest_branches_share_of_lambda_percent": 56, "most_strongly_coupled_share_of_the_zone_that_gives_half_of_lambda_percent": 33, "superconducting_temperature_K": 0.0, "superconducting_temperature_at_other_mu_star_K": {"0.10": 0, "0.16": 0}, "superconducting_temperature_anisotropic_K": 0.0, "sommerfeld_coefficient_with_phonon_enhancement_mJ_per_K2_per_mol_of_formula_units": 2.9, "states_of_both_spins_at_fermi_level_per_eV_per_atom": 0.13, "plasma_energy_eV": 4.8, "root_mean_square_fermi_speed_1e6_m_per_s": 1.05, "coupling_weighted_logarithmic_mean_phonon_energy_meV": 7.1, "coupling_weighted_root_mean_square_phonon_energy_meV": 14, "lambda_times_mean_square_phonon_energy_meV2": 66, "phonon_energy_below_which_half_of_lambda_lies_meV": 5.4, "highest_phonon_energy_meV": 44}, "ground_state": {"method": "r²SCAN", "program": "dft", "energy_above_hull_meV_per_atom": 21, "magnetic_order": "none"}, "notes_on_the_results": {"notes": ["The density of states is averaged over much less than 0.1 eV, and a mean over that range differs from it.", "With an eighth of the points on the mesh for the Fermi surface, λ comes out within 1%. The full mesh's density of states is within 3% of the converged one. The phonons' own mesh wasn't refined. The phonons were calculated directly at none of the wavevectors that would double the primitive cell, so an instability there could be missed."]}, "run_times": {"this_property": ["r²SCAN single point, 2 runs (7 atoms): 6 s (100 k-points) and 13 s (800 k-points) on 4 vCPUs (Intel Xeon).", "r²SCAN relaxation (7 atoms, 324 k-points, 4 steps): 12 s on 4 vCPUs (Intel Xeon 6975P-C).", "r²SCAN DFPT electron–phonon coupling with its ground state, Boltzmann resistivity and Eliashberg equations (7 atoms, 200 k-points, 25-point q-mesh, 5,400-point fine k- and q-mesh): 8.3 min on 60 vCPUs (AMD EPYC).", "Together these used 8.4 vCPU-hours."]}}